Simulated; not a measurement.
{"material": "monolayer α-In₂Se₃ (tetrahedral In down) on Zn(0001)", "family": "contacts to monolayer semiconductors", "design": {"channel": "tetra-down-In2Se3", "contact": "Zn", "face": null}, "system": "monolayer α-In₂Se₃ (tetrahedral In down) on Zn(0001)", "channel": "α-In₂Se₃ (tetrahedral In down)", "contact": "Zn", "contact_structure": "hcp", "contact_face": "(0001)", "method": "One unstrained sheet on a slab of the contact, relaxed in r²SCAN+rVV10 by our DFT code, with 0.1 eV of Gaussian smearing, from a structure that the learned potential PET-MAD had chosen and relaxed. The free sheet's HSE06 band edges, with spin–orbit shifts from r²SCAN in VASP, are placed by the electrostatic potential at the sheet's innermost atoms. The values are the cells' weighted mean.", "check_against_measurements": {"summary": "Against published spectra of 18 monolayers on clean conductors (such as those of Bruix et al.), hole barriers were 0.20 eV off (root mean square, and 0.64 at worst), and the change from one channel to another 0.13 eV off, while three monolayer transistors' electron barriers (Xing et al. and Liu et al.) were 0.16 to 0.63 eV under the calculated ones. The change from one contact to another is much less sure: in those spectra it was 0.23 eV off, no better than predicting no change (0.20), and in devices, mostly of thicker flakes that were calculated as one sheet, it was 0.34 eV off against 0.42, a gain that rests on one laboratory's series, with only 5 of 14 large calculated changes measured at half their size or more. One more measured contact gave no result, as its relaxation didn't settle. A later comparison, with one spectrum each of MoSSe, WSSe, PtTe₂, phosphorene, arsenene and PbI₂ (such as that of Sakano et al.), was worse: their hole barriers were 0.38 eV off (0.73 for phosphorene), and a change of channel 0.41 eV, against 0.73 for predicting none. Beyond those, only the dichalcogenides of Mo and W, PtSe₂, InSe and GaSe were compared. The other properties, the metallic compounds and most of the other contacts weren't.", "properties": {"electron barrier": {"bar": "missed, with an error of 0.23 eV in a change of contact in spectra, against 0.20 for predicting no change, though it met the bar in devices and, over all the spectra, for a change of channel", "least_change_taken_as_resolved": "0.45 eV"}, "hole barrier": {"bar": "missed, with an error of 0.23 eV in a change of contact in spectra, against 0.20 for predicting no change, though it met the bar in devices and, over all the spectra, for a change of channel", "least_change_taken_as_resolved": "0.45 eV"}}, "failed": {"a barrier's change between two contacts, against spectra": "an error in a change of 0.23 eV, against a bar of 0.40 and 0.20 for predicting no change, though it beat that against devices"}}, "limits": "This is an ideal, clean and static contact to an undoped sheet, unlike a metal that is evaporated straight onto one. The free sheet's edges are moved rigidly, which leaves out the contact's screening of the gap and the mixing of their states. Barriers read from transistors can be far lower. Only pure Fe, Co and Ni have spin, and no charge density wave is looked for. The sheet can shift one thin slab's work function by up to about 0.3 eV.", "notes": ["its edges are moved with the potential at its middle, so once carriers enter a band that lies on one side, the barriers can be off by about 0.3 eV"], "definitions": "The electron barrier is the sheet's conduction edge less the Fermi level, and the hole barrier the Fermi level less its valence edge. The spacing is between the two facing planes of atoms. The work of separation parts the two without letting either relax.", "free_sheet": {"structure": "α", "lattice_A": [4.028, 4.028], "ionisation_energy_eV": 5.498, "electron_affinity_eV": 3.96}, "values": {"electron_barrier_eV": 0.247, "hole_barrier_eV": 1.29, "work_function_of_slab_underside_eV": 4.34, "vacuum_level_change_on_adding_sheet_eV": 1.244, "rigid_work_of_separation_J_per_m2": 0.323, "spacing_between_outer_planes_A": 3.32}, "cells": [{"contact_thickness": "4 planes", "contact_strains": [0.0097, 0.0097], "area_A2": 42.15, "weight": 0.5, "values": {"electron_barrier_eV": 0.251, "hole_barrier_eV": 1.286, "work_function_of_slab_underside_eV": 4.365, "vacuum_level_change_on_adding_sheet_eV": 1.225, "rigid_work_of_separation_J_per_m2": 0.322, "spacing_between_outer_planes_A": 3.318}, "largest_force_eV_per_A": 0.017, "structure_from_learned_potential": {"cell_A": [[0.0, 6.976, 0.0], [-6.042, -3.488, 0.0], [0.0, 0.0, 31.209]], "symbols": ["Se", "In", "Se", "In", "Se", "Se", "In", "Se", "In", "Se", "Se", "In", "Se", "In", "Se", "Zn", "Zn", "Zn", "Zn", "Zn", "Zn", "Zn", "Zn", "Zn", "Zn", "Zn", "Zn", "Zn", "Zn", "Zn", "Zn", "Zn", "Zn", "Zn", "Zn", "Zn", "Zn", "Zn", "Zn", "Zn", "Zn", "Zn", "Zn"], "positions_A": [[-9.975, 3.515, 17.439], [-9.967, 5.834, 18.705], [-9.966, 5.851, 21.207], [-7.953, 4.681, 22.91], [-9.966, 3.518, 24.209], [-5.949, 3.516, 17.459], [-5.95, 5.852, 18.707], [-5.936, 5.848, 21.209], [-3.923, 4.681, 22.911], [-5.938, 3.517, 24.207], [-7.96, 7.004, 17.44], [-7.974, 9.323, 18.707], [-7.95, 9.339, 21.208], [-5.938, 8.168, 22.91], [-7.952, 7.005, 24.209], [-0.005, 0.002, 14.442], [-0.864, 2.485, 14.176], [-2.585, 0.502, 14.174], [-4.324, -1.498, 14.164], [-1.725, 4.994, 14.169], [-3.467, 2.995, 14.158], [-5.188, 1.006, 14.159], [-1.438, -0.498, 11.761], [-2.302, 1.993, 11.761], [-4.028, 0.0, 11.761], [-5.754, -1.993, 11.761], [-3.165, 4.485, 11.761], [-4.891, 2.492, 11.761], [-0.575, 3.986, 11.761], [0.0, 0.0, 9.403], [-0.863, 2.492, 9.403], [-2.589, 0.498, 9.403], [-4.316, -1.495, 9.403], [-1.726, 4.983, 9.403], [-3.452, 2.99, 9.403], [-5.179, 0.997, 9.403], [-1.438, -0.498, 7.0], [-2.302, 1.993, 7.0], [-4.028, 0.0, 7.0], [-5.754, -1.993, 7.0], [-3.165, 4.485, 7.0], [-4.891, 2.492, 7.0], [-0.575, 3.986, 7.0]]}, "structure_after_dft": {"cell_A": [[0.0, 6.976, 0.0], [-6.042, -3.488, 0.0], [0.0, 0.0, 31.209]], "symbols": ["Se", "In", "Se", "In", "Se", "Se", "In", "Se", "In", "Se", "Se", "In", "Se", "In", "Se", "Zn", "Zn", "Zn", "Zn", "Zn", "Zn", "Zn", "Zn", "Zn", "Zn", "Zn", "Zn", "Zn", "Zn", "Zn", "Zn", "Zn", "Zn", "Zn", "Zn", "Zn", "Zn", "Zn", "Zn", "Zn", "Zn", "Zn", "Zn"], "positions_A": [[-9.974, 3.517, 17.455], [-9.972, 5.841, 18.707], [-9.97, 5.845, 21.217], [-7.954, 4.682, 22.897], [-9.968, 3.52, 24.211], [-5.949, 3.516, 17.458], [-5.948, 5.846, 18.706], [-5.941, 5.843, 21.217], [-3.925, 4.682, 22.898], [-5.94, 3.519, 24.211], [-7.961, 7.005, 17.452], [-7.964, 9.328, 18.708], [-7.954, 9.332, 21.218], [-5.94, 8.17, 22.898], [-7.954, 7.007, 24.212], [0.003, -0.0, 14.245], [-0.858, 2.489, 14.12], [-2.584, 0.501, 14.125], [-4.313, -1.498, 14.118], [-1.724, 4.987, 14.12], [-3.454, 2.988, 14.112], [-5.181, 0.997, 14.117], [-1.438, -0.498, 11.754], [-2.302, 1.993, 11.754], [-4.028, 0.0, 11.754], [-5.754, -1.993, 11.754], [-3.165, 4.485, 11.754], [-4.891, 2.492, 11.754], [-0.575, 3.986, 11.754], [0.0, 0.0, 9.421], [-0.863, 2.492, 9.421], [-2.589, 0.498, 9.421], [-4.316, -1.495, 9.421], [-1.726, 4.983, 9.421], [-3.452, 2.99, 9.421], [-5.179, 0.997, 9.421], [-1.438, -0.498, 7.055], [-2.302, 1.993, 7.055], [-4.028, 0.0, 7.055], [-5.754, -1.993, 7.055], [-3.165, 4.485, 7.055], [-4.891, 2.492, 7.055], [-0.575, 3.986, 7.055]]}}, {"contact_thickness": "5 planes", "contact_strains": [0.0097, 0.0097], "area_A2": 42.15, "weight": 0.5, "values": {"electron_barrier_eV": 0.243, "hole_barrier_eV": 1.295, "work_function_of_slab_underside_eV": 4.315, "vacuum_level_change_on_adding_sheet_eV": 1.264, "rigid_work_of_separation_J_per_m2": 0.325, "spacing_between_outer_planes_A": 3.321}, "largest_force_eV_per_A": 0.017, "structure_from_learned_potential": {"cell_A": [[0.0, 6.976, 0.0], [-6.042, -3.488, 0.0], [0.0, 0.0, 33.479]], "symbols": ["Se", "In", "Se", "In", "Se", "Se", "In", "Se", "In", "Se", "Se", "In", "Se", "In", "Se", "Zn", "Zn", "Zn", "Zn", "Zn", "Zn", "Zn", "Zn", "Zn", "Zn", "Zn", "Zn", "Zn", "Zn", "Zn", "Zn", "Zn", "Zn", "Zn", "Zn", "Zn", "Zn", "Zn", "Zn", "Zn", "Zn", "Zn", "Zn", "Zn", "Zn", "Zn", "Zn", "Zn", "Zn", "Zn"], "positions_A": [[-6.593, 0.596, 19.711], [-6.583, 2.914, 20.978], [-6.585, 2.932, 23.48], [-4.572, 1.762, 25.181], [-6.584, 0.598, 26.479], [-2.567, 0.595, 19.732], [-2.569, 2.934, 20.978], [-2.555, 2.928, 23.48], [-0.542, 1.762, 25.182], [-2.556, 0.598, 26.478], [-4.579, 4.086, 19.711], [-4.594, 6.402, 20.981], [-4.568, 6.42, 23.481], [-2.557, 5.249, 25.182], [-4.57, 4.086, 26.479], [-0.016, 0.005, 16.439], [-0.872, 2.487, 16.437], [-2.593, 0.5, 16.752], [-4.314, -1.483, 16.454], [-1.737, 4.994, 16.446], [-3.452, 2.982, 16.444], [-5.174, 1.0, 16.447], [-1.438, -0.498, 14.047], [-2.302, 1.993, 14.047], [-4.028, 0.0, 14.047], [-5.754, -1.993, 14.047], [-3.165, 4.485, 14.047], [-4.891, 2.492, 14.047], [-0.575, 3.986, 14.047], [0.0, 0.0, 11.708], [-0.863, 2.492, 11.708], [-2.589, 0.498, 11.708], [-4.316, -1.495, 11.708], [-1.726, 4.983, 11.708], [-3.452, 2.99, 11.708], [-5.179, 0.997, 11.708], [-1.438, -0.498, 9.387], [-2.302, 1.993, 9.387], [-4.028, 0.0, 9.387], [-5.754, -1.993, 9.387], [-3.165, 4.485, 9.387], [-4.891, 2.492, 9.387], [-0.575, 3.986, 9.387], [0.0, 0.0, 7.0], [-0.863, 2.492, 7.0], [-2.589, 0.498, 7.0], [-4.316, -1.495, 7.0], [-1.726, 4.983, 7.0], [-3.452, 2.99, 7.0], [-5.179, 0.997, 7.0]]}, "structure_after_dft": {"cell_A": [[0.0, 6.976, 0.0], [-6.042, -3.488, 0.0], [0.0, 0.0, 33.479]], "symbols": ["Se", "In", "Se", "In", "Se", "Se", "In", "Se", "In", "Se", "Se", "In", "Se", "In", "Se", "Zn", "Zn", "Zn", "Zn", "Zn", "Zn", "Zn", "Zn", "Zn", "Zn", "Zn", "Zn", "Zn", "Zn", "Zn", "Zn", "Zn", "Zn", "Zn", "Zn", "Zn", "Zn", "Zn", "Zn", "Zn", "Zn", "Zn", "Zn", "Zn", "Zn", "Zn", "Zn", "Zn", "Zn", "Zn"], "positions_A": [[-6.593, 0.595, 19.723], [-6.592, 2.919, 20.973], [-6.588, 2.925, 23.483], [-4.572, 1.763, 25.164], [-6.586, 0.6, 26.476], [-2.566, 0.593, 19.724], [-2.566, 2.921, 20.971], [-2.56, 2.923, 23.481], [-0.544, 1.763, 25.164], [-2.558, 0.6, 26.476], [-4.58, 4.083, 19.721], [-4.581, 6.406, 20.973], [-4.573, 6.412, 23.483], [-2.558, 5.251, 25.164], [-4.572, 4.088, 26.477], [-0.003, -0.003, 16.379], [-0.863, 2.488, 16.381], [-2.59, 0.497, 16.503], [-4.317, -1.493, 16.388], [-1.73, 4.982, 16.39], [-3.451, 2.987, 16.38], [-5.178, 0.998, 16.389], [-1.438, -0.498, 14.006], [-2.302, 1.993, 14.006], [-4.028, 0.0, 14.006], [-5.754, -1.993, 14.006], [-3.165, 4.485, 14.006], [-4.891, 2.492, 14.006], [-0.575, 3.986, 14.006], [0.0, 0.0, 11.72], [-0.863, 2.492, 11.72], [-2.589, 0.498, 11.72], [-4.316, -1.495, 11.72], [-1.726, 4.983, 11.72], [-3.452, 2.99, 11.72], [-5.179, 0.997, 11.72], [-1.438, -0.498, 9.442], [-2.302, 1.993, 9.442], [-4.028, 0.0, 9.442], [-5.754, -1.993, 9.442], [-3.165, 4.485, 9.442], [-4.891, 2.492, 9.442], [-0.575, 3.986, 9.442], [0.0, 0.0, 7.072], [-0.863, 2.492, 7.072], [-2.589, 0.498, 7.072], [-4.316, -1.495, 7.072], [-1.726, 4.983, 7.072], [-3.452, 2.99, 7.072], [-5.179, 0.997, 7.072]]}}], "notes_on_the_results": {"notes": ["the sheet is polar, so its ionisation energy and affinity are those of the side that faces the contact; on the free sheet's far side the vacuum level differs from that side's by +1.36 eV, in r²SCAN", "in the slab's own method the sheet's conduction edge lies at +0.08 eV from the Fermi level, so with 0.1 eV of smearing electrons enter that band and hold the Fermi level there; the electron barrier uses HSE06's edge with its spin–orbit shift, which lies at +0.17 eV from that one"]}, "run_times": ["starting structure from the learned potential PET-MAD, 2 runs (43 to 50 atoms): 23 to 26 s each on 16 vCPUs (AMD EPYC).", "r²SCAN+rVV10 relaxation in our DFT code, 2 runs (43 to 50 atoms): 150 to 177 s each on 16 vCPUs (AMD EPYC).", "r²SCAN+rVV10 single point in our DFT code, 2 runs (43 to 50 atoms): 101 to 139 s each on 16 vCPUs (AMD EPYC).", "r²SCAN+rVV10 single points on the whole and its two parts in our DFT code, 2 runs (43 to 50 atoms): 94 to 331 s each on 16 vCPUs (AMD EPYC, Intel Xeon)."]}